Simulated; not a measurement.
{"formula": "LaIrO4", "space_group": "P2_1/c", "property": "altermagnetism and spin splitting", "method": {"name": "r²SCAN", "program": "dft", "known_error": "Its classing of a given order agreed with a second analysis for all 137 antiferromagnets in our tests, so it is as sure as the calculated order and structure."}, "notes": ["These values belong to the calculated collinear order, which may well not be the real one, and another order would have others.", "The values leave out spin–orbit coupling.", "The remaining notes are on the crystal's structure and ground state.", "Without a U, r²SCAN can turn an insulating oxide or halide with moments into a metal.", "The magnetic orders were compared without spin–orbit coupling, which is strong on Ir, and can change which is lowest.", "r²SCAN can give a metal moments that are too large, or that the real one lacks, and can choose the wrong order."], "caution": "The crystal's structure or ground state is in some doubt; see the notes after the results.", "structure": {"cell": {"a": 7.601, "b": 5.599, "c": 7.651, "beta": 101.87}, "sites": [["La", "4e", 0.166, 0.2261, 0.4067], ["Ir", "4e", 0.3351, 0.7298, 0.2046], ["O", "4e", 0.117, 0.5265, 0.1749], ["O", "4e", 0.1766, 0.5053, 0.6346], ["O", "4e", 0.3331, 0.6553, 0.9523], ["O", "4e", 0.4509, 0.0754, 0.7876]], "relaxed_in": "r²SCAN", "starting_structure": "a calculated one from the Alexandria database"}, "values": {"is_altermagnet": false, "largest_spin_moment_within_a_sphere_μB": 0.8, "best_other_order_less_best_altermagnet_meV_per_magnetic_atom": -85}, "ground_state": {"method": "r²SCAN", "program": "dft", "energy_above_hull_meV_per_atom": 37, "magnetic_order": "antiferromagnetic", "kind_of_order_is_decided_in_this_method": false}, "notes_on_the_results": {"notes": ["In the calculated order, spins are parallel out to 5.59 Å, and opposed in all of the Ir–Ir pairs at 5.98 Å and in all at 6.19 Å. The real crystal's pattern can be another.", "It isn't an altermagnet, since a translation takes one spin's atoms to the other's, which makes the two spins' bands the same at every k-point. Of the orders that were searched, the best altermagnet lies 85 meV per Ir higher. That compares the best order of each sort on the structure and k-points of the search's rougher runs, and so leaves out what each gains by relaxing.", "The remaining notes are on the crystal's structure and ground state.", "The magnetic order is undecided, since the lowest states are too close to rank with confidence.", "Spin–orbit coupling takes the ground state's density of states at the Fermi level from 0.25 to 0.34 per eV per atom.", "By the formula's charges, its Ir has four 5d electrons, and in an octahedron spin–orbit coupling usually leaves such an ion with no moment (J = 0). So the real crystal may well have no moments on Ir, and no order of them. In our tests K₂OsBr₆ and Ba₂YIrO₆ kept their moments even with the coupling, though both are really non-magnetic (Warzanowski et al., doi:10.1103/PhysRevB.108.125120, 2023; and Hammerath et al., arXiv:1707.06027, 2017)."]}}